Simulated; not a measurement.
{"formula": "Tc", "space_group": "P6_3/mmc", "property": "the elastic constants, and the bulk, shear and Young's moduli", "method": {"name": "small strains, starting from the crystal as relaxed in PBE+D3", "program": "our DFT code", "run_in": "PBE+D3", "as_run": ["Our DFT code strained the relaxed crystal, in PBE+D3."], "in_general": "The cell is strained slightly along each independent direction, its atoms are relaxed, and the elastic constants are read from the stresses, in the ground state's own method and magnetic order. The moduli are Hill's means for a dense polycrystal at 0 K. They say how a perfect crystal gives at first, and nothing of when it yields or breaks. Our DFT code, VASP or ABINIT gives the forces and stresses, and our own scripts fit the constants to them. Outside our DFT code they also relax the atoms, and they correct VASP's stress for its cutoff."}, "notes": ["Our DFT code strained the relaxed crystal, in PBE+D3."], "structure": {"cell": {"a": 2.73, "c": 4.368}, "sites": [["Tc", "2c", "1/3", "2/3", 0.25]], "relaxed_in": "PBE+D3", "starting_structure": "a measured one from the Crystallography Open Database"}, "values": {"bulk_modulus_in_GPa": 319, "shear_modulus_in_GPa": 149, "Young's_modulus_in_GPa": 387}, "notes_on_the_results": {"notes": ["Elastic constants in GPa (atoms relaxed under strains of about 2%, x along a and y in the plane of a and b): C₁₁ = 521, C₁₂ = 242, C₁₃ = 189, C₃₃ = 586, C₄₄ = 138.", "A polycrystal, by Hill's mean: bulk modulus 319 GPa, shear modulus 149 GPa, Young's modulus 387 GPa, Poisson's ratio 0.30."]}, "run_times": {"this_calculation": ["Our DFT code, PBE+D3 relaxation in a fixed cell for the elastic constants, 2 runs (2 atoms, 17,100 k-points, 1 step): 4 to 5 s each on 4 vCPUs (AMD EPYC).", "Our DFT code, PBE+D3 relaxation in a fixed cell for the elastic constants, 2 runs (2 atoms, 17,100 k-points, 8 steps): 46 to 77 s each on 16 vCPUs (AMD EPYC).", "Together these used 33 vCPU-minutes."]}}